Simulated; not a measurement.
{"series": "Core levels after adsorption of SiH2Cl2 on bare Al₂O₃", "what_changes": "its form and face", "about": "These values are gathered from the members' own records, and the series may have further members that aren't given here. A pair of members is compared in the methods that have both. The methods disagree on it if two put it in opposite orders, each by more than any stated margin, and it's otherwise too close to tell if one is within that margin. Signs are counted likewise. A percentage is null where the mean size is within the margin. Agreement between methods doesn't show that they're right.", "quantities": [{"quantity": "Si 2p3/2 binding energy from the clean face's vacuum level, in eV", "methods_and_checks": ["Plane-wave PAW DFT in VASP 6.6.1, as the difference of total energies with and without a core hole, corrected on a surface for the hole's periodic images. Each functional takes the same structure, which r²SCAN+rVV10 in our DFT code relaxed, mostly from a learned potential's proposal. Each element's binding energies are tied to one measured line, so the functionals' agreement on their size shows little, and it's their changes between members that test them. The runs have a frozen core, and on our test molecules r²SCAN's 2p shifts of Al, Si, P and S were on average 6 to 7% larger than all-electron PySCF's, by up to 0.6 eV, and some metals' were off by as large a share or more. A small shift whose initial- and final-state parts nearly cancel can be off by a larger one. A member with unlike atoms of an element gives the sort that its note names. Unless the quantity names an element, that atom can be of another element from one member to the next, as the one that binds comes first. Outside metals each face has its own zero, its vacuum level, so a change of binding energy between faces includes that of their potentials, and spectra wouldn't show it as it stands. Members can differ in their site and coverage, and their own records have the known errors."], "members": [{"member": "bare α-Al₂O₃(0001)", "note": "2p3/2 of Si in SiH2Cl2, bonded to 2 H and 2 Cl; its own record has a doubt; its sort is unchecked against measurements", "r²SCAN": 108.6, "HSE06": 108.7, "PBEsol": 108.4}, {"member": "bare amorphous Al₂O₃", "note": "2p3/2 of Si in SiH2Cl2, bonded to 2 H and 2 Cl; its sort is unchecked against measurements", "r²SCAN": 108.8, "HSE06": 108.87, "PBEsol": 108.59}], "agreement": {"margin": 0.1, "all methods": {"on_each_member's_sign": {"agree": 2, "disagree": 0}, "on_each_pair's_order": {"agree": 1, "disagree": 0}}, "HSE06 against r²SCAN": {"on_each_member's_sign": {"agree": 2, "disagree": 0}, "on_each_pair's_order": {"agree": 1, "disagree": 0}, "mean_difference": 0.085, "mean_absolute_difference_as_percent_of_the_mean_size": 0.1, "mean_absolute_difference_in_changes_between_members_as_percent_of_their_mean_size": 15.0}, "PBEsol against r²SCAN": {"on_each_member's_sign": {"agree": 2, "disagree": 0}, "on_each_pair's_order": {"agree": 1, "disagree": 0}, "mean_difference": -0.205, "mean_absolute_difference_as_percent_of_the_mean_size": 0.2, "mean_absolute_difference_in_changes_between_members_as_percent_of_their_mean_size": 5.0}}}, {"quantity": "shift from free SiH2Cl2's Si bonded to 2 H and 2 Cl, in eV", "methods_and_checks": ["Plane-wave PAW DFT in VASP 6.6.1, as the difference of total energies with and without a core hole, corrected on a surface for the hole's periodic images. Each functional takes the same structure, which r²SCAN+rVV10 in our DFT code relaxed, mostly from a learned potential's proposal. Each element's binding energies are tied to one measured line, so the functionals' agreement on their size shows little, and it's their changes between members that test them. The runs have a frozen core, and on our test molecules r²SCAN's 2p shifts of Al, Si, P and S were on average 6 to 7% larger than all-electron PySCF's, by up to 0.6 eV, and some metals' were off by as large a share or more. A small shift whose initial- and final-state parts nearly cancel can be off by a larger one. A member with unlike atoms of an element gives the sort that its note names. Unless the quantity names an element, that atom can be of another element from one member to the next, as the one that binds comes first. Outside metals each face has its own zero, its vacuum level, so a change of binding energy between faces includes that of their potentials, and spectra wouldn't show it as it stands. Members can differ in their site and coverage, and their own records have the known errors."], "members": [{"member": "bare α-Al₂O₃(0001)", "note": "2p3/2 of Si in SiH2Cl2, bonded to 2 H and 2 Cl; counted from free SiH2Cl2's Si bonded to 2 H and 2 Cl; its own record has a doubt; its sort is unchecked against measurements", "r²SCAN": -0.25, "HSE06": -0.19, "PBEsol": -0.33}, {"member": "bare amorphous Al₂O₃", "note": "2p3/2 of Si in SiH2Cl2, bonded to 2 H and 2 Cl; counted from free SiH2Cl2's Si bonded to 2 H and 2 Cl; its sort is unchecked against measurements", "r²SCAN": -0.05, "HSE06": -0.01, "PBEsol": -0.15}], "agreement": {"margin": 0.1, "all methods": {"on_each_member's_sign": {"agree": 1, "disagree": 0, "too_close_to_tell": 1}, "on_each_pair's_order": {"agree": 1, "disagree": 0}}, "HSE06 against r²SCAN": {"on_each_member's_sign": {"agree": 1, "disagree": 0, "too_close_to_tell": 1}, "on_each_pair's_order": {"agree": 1, "disagree": 0}, "mean_difference": 0.05, "mean_absolute_difference_as_percent_of_the_mean_size": 33.3, "mean_absolute_difference_in_changes_between_members_as_percent_of_their_mean_size": 10.0}, "PBEsol against r²SCAN": {"on_each_member's_sign": {"agree": 1, "disagree": 0, "too_close_to_tell": 1}, "on_each_pair's_order": {"agree": 1, "disagree": 0}, "mean_difference": -0.09, "mean_absolute_difference_as_percent_of_the_mean_size": 60.0, "mean_absolute_difference_in_changes_between_members_as_percent_of_their_mean_size": 10.0}}}, {"quantity": "Cl 2p3/2 binding energy from the clean face's vacuum level, in eV", "methods_and_checks": ["Plane-wave PAW DFT in VASP 6.6.1, as the difference of total energies with and without a core hole, corrected on a surface for the hole's periodic images. Each functional takes the same structure, which r²SCAN+rVV10 in our DFT code relaxed, mostly from a learned potential's proposal. Each element's binding energies are tied to one measured line, so the functionals' agreement on their size shows little, and it's their changes between members that test them. The runs have a frozen core, and on our test molecules r²SCAN's 2p shifts of Al, Si, P and S were on average 6 to 7% larger than all-electron PySCF's, by up to 0.6 eV, and some metals' were off by as large a share or more. A small shift whose initial- and final-state parts nearly cancel can be off by a larger one. A member with unlike atoms of an element gives the sort that its note names. Unless the quantity names an element, that atom can be of another element from one member to the next, as the one that binds comes first. Outside metals each face has its own zero, its vacuum level, so a change of binding energy between faces includes that of their potentials, and spectra wouldn't show it as it stands. Members can differ in their site and coverage, and their own records have the known errors."], "members": [{"member": "bare α-Al₂O₃(0001)", "note": "2p3/2 of Cl in SiH2Cl2, bonded to Si, and to Al of the surface; its own record has a doubt; its sort is unchecked against measurements", "r²SCAN": 206.62, "HSE06": 206.62, "PBEsol": 206.53}, {"member": "bare amorphous Al₂O₃", "note": "2p3/2 of Cl in SiH2Cl2, bonded to Si, and to Al of the surface; its sort is unchecked against measurements", "r²SCAN": 206.82, "HSE06": 206.82, "PBEsol": 206.71}], "agreement": {"margin": 0.1, "all methods": {"on_each_member's_sign": {"agree": 2, "disagree": 0}, "on_each_pair's_order": {"agree": 1, "disagree": 0}}, "HSE06 against r²SCAN": {"on_each_member's_sign": {"agree": 2, "disagree": 0}, "on_each_pair's_order": {"agree": 1, "disagree": 0}, "mean_difference": 0.0, "mean_absolute_difference_as_percent_of_the_mean_size": 0.0, "mean_absolute_difference_in_changes_between_members_as_percent_of_their_mean_size": 0.0}, "PBEsol against r²SCAN": {"on_each_member's_sign": {"agree": 2, "disagree": 0}, "on_each_pair's_order": {"agree": 1, "disagree": 0}, "mean_difference": -0.1, "mean_absolute_difference_as_percent_of_the_mean_size": 0.0, "mean_absolute_difference_in_changes_between_members_as_percent_of_their_mean_size": 10.0}}}, {"quantity": "shift from free SiH2Cl2's Cl bonded to Si, in eV", "methods_and_checks": ["Plane-wave PAW DFT in VASP 6.6.1, as the difference of total energies with and without a core hole, corrected on a surface for the hole's periodic images. Each functional takes the same structure, which r²SCAN+rVV10 in our DFT code relaxed, mostly from a learned potential's proposal. Each element's binding energies are tied to one measured line, so the functionals' agreement on their size shows little, and it's their changes between members that test them. The runs have a frozen core, and on our test molecules r²SCAN's 2p shifts of Al, Si, P and S were on average 6 to 7% larger than all-electron PySCF's, by up to 0.6 eV, and some metals' were off by as large a share or more. A small shift whose initial- and final-state parts nearly cancel can be off by a larger one. A member with unlike atoms of an element gives the sort that its note names. Unless the quantity names an element, that atom can be of another element from one member to the next, as the one that binds comes first. Outside metals each face has its own zero, its vacuum level, so a change of binding energy between faces includes that of their potentials, and spectra wouldn't show it as it stands. Members can differ in their site and coverage, and their own records have the known errors."], "members": [{"member": "bare α-Al₂O₃(0001)", "note": "2p3/2 of Cl in SiH2Cl2, bonded to Si, and to Al of the surface; counted from free SiH2Cl2's Cl bonded to Si; its own record has a doubt; its sort is unchecked against measurements", "r²SCAN": 0.17, "HSE06": 0.18, "PBEsol": 0.08}, {"member": "bare amorphous Al₂O₃", "note": "2p3/2 of Cl in SiH2Cl2, bonded to Si, and to Al of the surface; counted from free SiH2Cl2's Cl bonded to Si; its sort is unchecked against measurements", "r²SCAN": 0.37, "HSE06": 0.38, "PBEsol": 0.26}], "agreement": {"margin": 0.1, "all methods": {"on_each_member's_sign": {"agree": 1, "disagree": 0, "too_close_to_tell": 1}, "on_each_pair's_order": {"agree": 1, "disagree": 0}}, "HSE06 against r²SCAN": {"on_each_member's_sign": {"agree": 2, "disagree": 0}, "on_each_pair's_order": {"agree": 1, "disagree": 0}, "mean_difference": 0.01, "mean_absolute_difference_as_percent_of_the_mean_size": 3.7, "mean_absolute_difference_in_changes_between_members_as_percent_of_their_mean_size": 0.0}, "PBEsol against r²SCAN": {"on_each_member's_sign": {"agree": 1, "disagree": 0, "too_close_to_tell": 1}, "on_each_pair's_order": {"agree": 1, "disagree": 0}, "mean_difference": -0.1, "mean_absolute_difference_as_percent_of_the_mean_size": 37.0, "mean_absolute_difference_in_changes_between_members_as_percent_of_their_mean_size": 10.0}}}, {"quantity": "shift from the substrate's own line, of a surface atom that the species has changed, in eV", "methods_and_checks": ["Plane-wave PAW DFT in VASP 6.6.1, as the difference of total energies with and without a core hole, corrected on a surface for the hole's periodic images. Each functional takes the same structure, which r²SCAN+rVV10 in our DFT code relaxed, mostly from a learned potential's proposal. Each element's binding energies are tied to one measured line, so the functionals' agreement on their size shows little, and it's their changes between members that test them. The runs have a frozen core, and on our test molecules r²SCAN's 2p shifts of Al, Si, P and S were on average 6 to 7% larger than all-electron PySCF's, by up to 0.6 eV, and some metals' were off by as large a share or more. A small shift whose initial- and final-state parts nearly cancel can be off by a larger one. A member with unlike atoms of an element gives the sort that its note names. Unless the quantity names an element, that atom can be of another element from one member to the next, as the one that binds comes first. Outside metals each face has its own zero, its vacuum level, so a change of binding energy between faces includes that of their potentials, and spectra wouldn't show it as it stands. Members can differ in their site and coverage, and their own records have the known errors."], "members": [{"member": "bare α-Al₂O₃(0001)", "note": "2p3/2 of surface Al bonded to 3 O, and to Cl of the species; its own record has a doubt; its sort is unchecked against measurements", "r²SCAN": 0.22, "HSE06": 0.3, "PBEsol": 0.29}, {"member": "bare amorphous Al₂O₃", "note": "2p3/2 of surface Al bonded to 3 O, and to Cl of the species; its sort is unchecked against measurements", "r²SCAN": -0.32, "HSE06": -0.29, "PBEsol": -0.27}], "agreement": {"margin": 0.1, "all methods": {"on_each_member's_sign": {"agree": 2, "disagree": 0}, "on_each_pair's_order": {"agree": 1, "disagree": 0}}, "HSE06 against r²SCAN": {"on_each_member's_sign": {"agree": 2, "disagree": 0}, "on_each_pair's_order": {"agree": 1, "disagree": 0}, "mean_difference": 0.055, "mean_absolute_difference_as_percent_of_the_mean_size": 20.4, "mean_absolute_difference_in_changes_between_members_as_percent_of_their_mean_size": 9.3}, "PBEsol against r²SCAN": {"on_each_member's_sign": {"agree": 2, "disagree": 0}, "on_each_pair's_order": {"agree": 1, "disagree": 0}, "mean_difference": 0.06, "mean_absolute_difference_as_percent_of_the_mean_size": 22.2, "mean_absolute_difference_in_changes_between_members_as_percent_of_their_mean_size": 3.7}}}]}